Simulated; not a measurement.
{"formula": "Na2BeCl4", "space_group": "Pnma", "property": "Bader charges", "method": {"name": "r²SCAN, with Bader's analysis of the density", "program": "our DFT code", "known_error": "In our tests on over 100 crystals, our DFT code's and VASP's mean charges of an element differed by 0.01 e in the median, and by about 0.3 e at most, in perchlorates, where our DFT code's match a calculation with all the electrons."}, "notes": ["A Bader charge is not an oxidation state: in a salt it's usually smaller, and in an alloy it also counts how the atoms share the space.", "Our own script averages the atoms' charges, and gives any maximum of the density on a bond between two like atoms of a non-metal or metalloid to those atoms.", "The remaining notes are on the crystal's structure and ground state.", "The gap of a halide in r²SCAN is typically 25 to 35% too narrow, by our tests."], "structure": {"cell": {"a": 13.324, "b": 8.038, "c": 6.088}, "sites": [["Na", "4a", 0, 0, 0], ["Na", "4c", 0.2274, 0.25, 0.4817], ["Be", "4c", 0.4074, 0.25, 0.9037], ["Cl", "4c", 0.0511, 0.25, 0.7181], ["Cl", "4c", 0.4078, 0.25, 0.2351], ["Cl", "8d", 0.164, 0.5462, 0.2771]], "relaxed_in": "r²SCAN", "starting_structure": "a calculated one from the Materials Project"}, "values": {"mean_charges_e": {"Na": 0.89, "Be": 1.73, "Cl": -0.88}, "mean_basin_volumes_Å3": {"Na": 9.4, "Be": 1.8, "Cl": 34.8}}, "ground_state": {"method": "r²SCAN", "program": "our DFT code", "energy_above_hull_meV_per_atom": 0, "magnetic_order": "none"}, "run_times": {"this_property": ["Our DFT code, r²SCAN single point with Bader charges (28 atoms, 72 k-points): 18 s on 16 vCPUs (Intel Xeon)."]}}